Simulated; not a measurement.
{"formula": "Tl3CaCu2F9", "space_group": "P-3m1", "property": "magnetic ground state among collinear orders", "method": {"name": "r²SCAN", "program": "dft", "known_error": "On oxides and halides that come out as metals without a U in our tests, it told rightly whether a magnet has a net moment or is an antiferromagnet in 25 of 44, and gave moments to 32 of 38 that have no magnetic order. Its competing phases and elements may have used any of our builds. Put on one zero, their energies agreed within 0.13 meV per atom in nine of ten, but about one magnetic run in fifty ended in another state."}, "notes": ["The moments are spins alone, and a site's is that within a sphere whose radius is about 0.4 of its atom's shortest bond.", "A label such as F1 counts that element's sites, in the structure's order.", "The values with spin–orbit coupling rest on a further run, with no atom moved and the spins started along c. All the others leave it out.", "Without a U, r²SCAN can turn an insulating oxide or halide with moments into a metal.", "r²SCAN can give a metal moments that are too large, or that the real one lacks, and can choose the wrong order."], "caution": "Some of these results are doubtful; see the notes after them.", "values": {"magnetic_order": "ferromagnetic", "kind_of_order_is_decided_in_this_method": false, "net_moment_μB_per_formula_unit": 2.0, "magnetisation_T": 0.1, "site_moments_μB": {"Cu": 0.77, "F1": 0.09, "F2": 0.03}, "spin_polarisation_at_fermi_level_percent": -100, "whole_band_gap_of_the_insulating_spin_eV": 4.32, "with_spin_orbit": {"sizes_of_spin_moments_μB": {"Cu": 0.77}, "net_spin_moment_μB_per_formula_unit": 1.99}, "without_it_on_the_same_k_points": {"sizes_of_spin_moments_μB": {"Cu": 0.77}, "net_spin_moment_μB_per_formula_unit": 2.0}, "list_of_orders": [{"order": "parallel spins", "energy_meV_per_magnetic_atom": 0}, {"order": "spins opposed in none of the Cu–Cu pairs at 4.10 Å and all at 6.10 Å", "energy_meV_per_magnetic_atom": 0.6}, {"order": "spins opposed in 1/6 of the Cu–Cu pairs at 4.10 Å and 1/3 at 6.10 Å", "energy_meV_per_magnetic_atom": 19.9}, {"order": "spins opposed in 1/3 of the Cu–Cu pairs at 4.10 Å and 2/3 at 6.10 Å", "energy_meV_per_magnetic_atom": 28}, {"order": "spins opposed in all of the Cu–Cu pairs at 4.10 Å and none at 6.10 Å", "energy_meV_per_magnetic_atom": 182}]}, "structure": {"cell": {"a": 5.925, "c": 7.311}, "sites": [["Tl", "1a", 0, 0, 0], ["Tl", "2d", "1/3", "2/3", 0.3231], ["Ca", "1b", 0, 0, 0.5], ["Cu", "2d", "1/3", "2/3", 0.8451], ["F", "3e", 0.5, 0, 0], ["F", "6i", 0.1745, 0.8255, 0.683]], "relaxed_in": "r²SCAN", "starting_structure": "a calculated one from the Alexandria database"}, "ground_state": {"method": "r²SCAN", "program": "dft", "energy_above_hull_meV_per_atom": 47}, "notes_on_the_results": {"notes": ["By their coarse meshes of k-points, the list's energies can be several meV off.", "The polarisation is averaged over about 0.1 eV, and is negative since it favours the minority spin.", "The magnetic order is undecided, since the lowest states are too close to rank with confidence. One of them has opposed spins and no net moment, and the values are for another. The pairs that F bridges at over 140° are Cu–F–Cu at 4.10 Å (180°).", "This is the lowest state found from ten collinear starts. The list's distances and energies, per Cu, are from rougher runs with fewer k-points, on the structure relaxed from parallel spins. With the full k-points, and relaxed only where that promised a gain, the best other state lies 0.6 meV per Cu higher. The list leaves out further states, from +29 up.", "The Cu ions lie on a symmetry axis and, by a rough count from the net moment, may have their d level partly filled, and no run started from a Jahn–Teller distortion that alternates from ion to ion. So r²SCAN could have missed a gap that needs such a distortion, or an order of the orbitals or charges.", "It is a half-metal, with its gap in the majority spin."]}}